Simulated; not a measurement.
{"formula": "YRuIn2", "space_group": "Cmcm", "property": "optical response and colour of a metal", "method": {"name": "r²SCAN", "program": "dft", "known_error": "In our tests on 21 metals, its reflectance near 633 nm missed the measured one by 4 percentage points in the median, but by 19 to 28 in copper, TiN and AuAl₂, and in an earlier test by 38 in VN."}, "notes": ["The spectrum is that of independent particles, without local fields or spin–orbit coupling. The free electrons' damping isn't calculated, but taken as 0.1 eV. The transitions between bands are smeared by 0.1 eV, and their lifetimes, which would smooth peaks and dips, are left out.", "A reflectance is a flat surface's at normal incidence, and the colour is that of its mirror reflection in daylight. They and ε are means over polarisations. The film is free-standing and has that mean ε, and the sunlight is AM1.5G. The sphere is far smaller than the wavelength, and a value for a range is a mean over photon energy. The dip is the lowest clear local minimum from 390 to 750 nm, and its place is only rough.", "The lowest plasmon is taken as the first energy at which ε₁ rises through zero with an ε₂ under 2, or under 5 if that zero is sharp. The strongest peak of energy loss can lie far higher. Over 8 eV ε₁ often grazes zero, so the plasmon can be many eV wide, and another zero could have counted. Its energy hasn't been tested against measurement."], "structure": {"cell": {"a": 4.042, "b": 10.077, "c": 8.545}, "sites": [["Y", "4c", 0, 0.0701, 0.25], ["Ru", "4c", 0, 0.7798, 0.25], ["In", "8f", 0, 0.3538, 0.046]], "relaxed_in": "r²SCAN", "starting_structure": "a calculated one from the Alexandria database"}, "values": {"unscreened_plasma_energy_of_free_electrons_eV": 3.9, "least_unscreened_plasma_energy_over_polarisations_eV": 3.39, "polarisation_of_plasmon_and_onset": "along a", "lowest_plasmon_eV": 13.28, "interband_onset_eV": null, "reflectance_percent": {"450 nm": 56, "550 nm": 49, "633 nm": 49, "650 nm": 49}, "permittivity_at_633_nm": {"ε1": 7.0, "ε2": 19}, "dip_in_reflectance": {"wavelength_nm": 740, "reflectance_percent": 48}, "interband_ε2": {"0.5 eV": 53, "0.75 eV": 40, "1 eV": 25, "1.25 eV": 20, "1.5 eV": 17, "2 eV": 19, "3 eV": 18, "5 eV": 7.9}, "colour_CIELAB": {"L*": 76, "a*": 1, "b*": -6, "C*": 6}, "sunlight_absorbed_by_an_opaque_piece_percent": 45, "daylight_through_a_10_nm_film_percent": 21, "width_of_hyperbolic_range_eV": 0.0, "absorption_of_a_small_sphere_in_water_um2_per_um3": {"400 to 700 nm": 12, "700 to 1350 nm": 6.5}, "mean_interband_ε2_from_800_to_2500_nm": 29}, "ground_state": {"method": "r²SCAN", "program": "dft", "energy_above_hull_meV_per_atom": 29, "magnetic_order": "none"}, "notes_on_the_results": {"notes": ["The free electrons' plasma energy is 3.90 eV (4.6 along a, 3.4 along b and 3.6 along c). The plasmon is given for light polarised along a, where the crystal conducts best. That polarisation's ε₁ first rises through zero at 1.27 eV, but with an ε₂ of 16 that is too damped to count as a plasmon. The lowest zero that is sharp, or has little loss, is the plasmon at 13.28 eV.", "Up to 8 eV, the mean ε₂ of the transitions between bands has a local peak of 23 at 2.5 eV. For light polarised along a, the ε₂ of the transitions between bands is already over 1 at 0.3 eV, the lowest energy that is looked at, so no onset is given. A clear window, in which it stays under 1 just above the plasmon, is looked for only where the plasmon lies under 5 eV.", "At 633 nm, depending on the polarisation, it reflects 49% along a, 52% along b and 46% along c, a contrast of 6 points.", "The absorption of a small sphere of it in water has no strong, clear peak between 0.5 and 5 eV, but rises to 64 μm² per μm³ by 5 eV. The sphere's plasmon needs ε₁ near −3.5 and a small ε₂.", "From 1.03 eV to 1.61 eV, ε₁ is negative for one polarisation and positive for another, and that is the widest of several such stretches. But to count as hyperbolic it has to be larger in size than ε₂ in both, and no such range is 0.05 eV wide. Within that stretch it comes nearest at 1.35 eV, where ε is 2.5 + 16i along a, 2.3 + 21i along b and −3.1 + 18i along c."]}, "run_times": {"this_property": ["r²SCAN single point with independent-particle optics (8 atoms, 432 k-points, 216-point k-mesh for the optics, 125 bands, k·p interpolation between the k-points): 1.7 min on 4 vCPUs (AMD EPYC)."]}}